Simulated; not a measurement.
{"formula": "BaHgCr2O8", "space_group": "R-3", "property": "Bader charges", "method": {"name": "r²SCAN, with Bader's analysis of the density", "program": "our DFT code", "known_error": "In our tests on over 100 crystals, our DFT code's and VASP's mean charges of an element differed by 0.01 e in the median, and by about 0.3 e at most, in perchlorates, where our DFT code's match a calculation with all the electrons."}, "notes": ["A Bader charge is not an oxidation state: in a salt it's usually smaller, and in an alloy it also counts how the atoms share the space.", "Our own script averages the atoms' charges, and gives any maximum of the density on a bond between two like atoms of a non-metal or metalloid to those atoms.", "The values leave out spin–orbit coupling.", "The remaining notes are on the crystal's structure and ground state.", "The gap in r²SCAN is typically 20 to 30% too narrow, by our tests."], "values": {"mean_charges_e": {"Ba": 1.69, "Hg": 1.3, "Cr": 2.16, "O": -0.91}, "mean_basin_volumes_Å3": {"Ba": 23.6, "Hg": 17.4, "Cr": 7.1, "O": 14.8}}, "structure": {"cell": {"a": 5.201, "c": 22.21}, "sites": [["Ba", "3a", 0, 0, 0], ["Hg", "3b", 0, 0, 0.5], ["Cr", "6c", 0, 0, 0.2502], ["O", "6c", 0, 0, 0.3238], ["O", "18f", 0.0193, 0.3115, 0.7717]], "relaxed_in": "r²SCAN", "starting_structure": "a calculated one from the Alexandria database"}, "ground_state": {"method": "r²SCAN", "program": "our DFT code", "energy_above_hull_meV_per_atom": 27, "magnetic_order": "none"}, "run_times": {"this_property": ["Our DFT code, r²SCAN single point with Bader charges (12 atoms, 196 k-points): 20 s on 4 vCPUs (Intel Xeon)."]}}